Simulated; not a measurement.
{"formula": "TlGaSe2", "space_group": "C2/c", "property": "a calculation that gave no result", "of": "relaxed structure and ground state", "method": {"name": "SCAN", "program": "VASP 6.6.1", "in_general": "The crystal is relaxed with density functional theory in VASP, a plane-wave PAW code, using SCAN, a meta-GGA functional, with spin. DFT starts from a learned potential's guess (PET-MAD or PET-OMat) where that lies near the starting structure, and from the starting structure too where the guess goes far. A few collinear magnetic orders are tried wherever a moment survives, and the relaxation keeps the starting symmetry unless such an order lowers it. All this is at 0 K, for perfectly ordered crystals, without zero-point energy, spin–orbit coupling, a Hubbard U or long-range dispersion forces. VASP gives the energies, forces and stresses, and our own optimiser moves the atoms and the cell, with the stress corrected for the finite cutoff."}, "notes": ["Its times may leave out other runs that it had begun."], "structure": {"relaxed_in": null, "starting_structure": "a measured one from the Crystallography Open Database", "before_relaxation": {"space_group": "C2/c", "cell": {"a": 10.779, "b": 10.776, "c": 15.663, "beta": 99.99}, "sites": [["Tl", "8f", 0.0353, 0.1891, 0.386], ["Tl", "8f", 0.2156, 0.4377, 0.1136], ["Ga", "8f", 0.1, 0.191, 0.662], ["Ga", "8f", 0.145, 0.438, 0.839], ["Se", "4e", 0, 0.426, 0.25], ["Se", "4e", 0, 0.946, 0.25], ["Se", "8f", 0.048, 0.312, 0.938], ["Se", "8f", 0.207, 0.062, 0.571], ["Se", "8f", 0.238, 0.19, 0.248]]}}, "notes_on_the_results": {"notes": ["The electrons did not reach self-consistency."]}, "run_times": {"this_calculation": ["The learned potential PET-MAD, first guess at the structure, which DFT may not use (32 atoms): 17 s on 4 vCPUs (Intel Xeon).", "VASP, SCAN single point, 2 runs (32 atoms, 9 k-points, spin-polarised, light settings): 16 to 21 min each on 16 vCPUs (AMD EPYC).", "The learned potential PET-OMat, finite-difference Hessian to precondition DFT's relaxation, 4 runs (32 atoms): 12 to 19 s each on 4 vCPUs, summing to 60 s.", "VASP, SCAN relaxation, 2 runs (32 atoms, 13 steps): 2.4 h (4 k-points) and 2.5 h (9 k-points) on 16 vCPUs (AMD EPYC).", "VASP, SCAN relaxation, with its SCF unconverged, 2 runs (32 atoms, 9 k-points): 2.0 to 3.5 h each on 16 vCPUs (AMD EPYC).", "VASP, SCAN relaxation, with its SCF unconverged, 2 runs (32 atoms, 24 k-points): 2.4 to 2.9 h each on 32 vCPUs (AMD EPYC).", "VASP, check of an input that wasn't run, unfinished: 2 s on 16 vCPUs (AMD EPYC).", "VASP, check of an input that wasn't run, unfinished: 2 s on 32 vCPUs (AMD EPYC).", "Together these used 346 vCPU-hours."]}}